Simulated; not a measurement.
{"material": "GaN with Zn on 25% of the cation sites and Hf on 25% of the cation sites, stress-free", "series": ["GaN with 12 X on cation sites and 12 Hf on cation sites, in a cell of 48 formula units, stress-free: the element X changes", "GaN with 12 Zn on cation sites and 12 X on cation sites, in a cell of 48 formula units, stress-free: the element X changes", "GaN with n Zn on cation sites and n Hf on cation sites, in a cell of 48 formula units, stress-free: the number n changes"], "method": "Plane-wave PAW DFT in our DFT code, with static nuclei, in a neutral periodic cell of 48 formula units, Ga24Zn12Hf12N48. Structures were searched with the learned potential PET-MAD, which also proposed the steps, and relaxed on r²SCAN+rVV10's forces at the k-point (¼, ¼, ¼). Values in r²SCAN, PBEsol and LDA are each relaxed again in that functional, on its own lattice, and HSE06's are single points on the r²SCAN+rVV10 structures. Energies, gaps and charges are taken on four k-points that include Γ, after a search for lower electronic states, which also tries spin in the main method, and in the others if the gap is narrow. A gap is between the last filled and the first empty level there, a defect's included. The smooth cutoff is centred at 570 eV, or 510 eV in HSE06. The cell's size and c/a are free, and it keeps its hexagonal shape. The cations are in one fixed quasi-random arrangement. Coordinations are Hoppe's effective ones, with their weighted bond lengths. The dopants' and vacancies' sites aren't searched again in the reversed state, so it can differ in energy. Uniform reversal is a climbing elastic band on which the columns of atoms along c are held in step. The atoms are otherwise free. A barrier is its top over the starting state. That top wasn't tested for a second unstable direction, so a lower way may lie beside it. The polarisation is half the charge that a reversal moves along c, by Berry phases. Those phases, and the images' and the reversed state's energies, are at (¼, ¼, ¼). The steepest slope is the field along c at which the band's own path would run downhill throughout. Nothing is relaxed in a field, so it only estimates the intrinsic coercive field. Real films switch by nuclei and moving walls, at lower fields. The free path holds no atoms, and its barrier depends on the cell's size. It was searched with PET-MAD, on which its way between the saddles rests. The other methods have only the saddle that is highest in the main one.", "known_errors": ["The checks against measurements give mean differences, for r²SCAN+rVV10 unless another method is named. Our marks were set beforehand. A value's is in brackets, and changes between compositions or stresses have to be within 50% of their size, with 80% going the right way.", "The polarisation, against the remanent one of AlScN, AlBN, AlYN, AlGdN, GaScN and ZnMgO films: 7% off on 15 values (mark 10%); the changes are 37% off; 6 of 6 go the right way. This met our marks.", "The steepest slope of a uniform reversal's energy against its polarisation, in stress-free cells, against alloy films' coercive fields: 4.0 times as large on 9 values (mark 50%). This missed our marks. In clamped AlScN it's 6 times. Films switch by nuclei and moving walls.", "That slope's relative changes, against those of coercive fields: the changes are 39% off; 12 of 14 go the right way. This met our marks.", "Barriers have no measured values. Other dopants weren't checked, nor the effects of vacancies.", "VASP's r²SCAN+rVV10 differs by 1% on 6 barriers (of 228 meV per formula unit on average).", "In undoped crystals, on 24 barriers (of 409 meV per formula unit on average), the differences from the RPA are 3% for r²SCAN+rVV10, 4% for r²SCAN, 8% for PBEsol, 4% for LDA and 2% for HSE06.", "The free path is searched twice, the second time harder, and the lower sound one is kept. ", "Our DFT code warns that the Berry phases' mesh is coarse, but 2×2×4 k-points changed 7 polarisations by 0.2% at most.", "Another quasi-random arrangement of the dopants changed 12 uniform barriers by 4% on average, and 19 meV per formula unit at most."], "starting_state": {"r²SCAN+rVV10": {"a_A": 3.304, "c_A": 5.207, "c_over_a": 1.576, "mean_u": 0.3853, "least_and_most_buckling_of_a_column_A": [0.44, 0.68], "volume_per_cation_site_A3": 24.61, "by_element": {"Ga": {"coordination": 3.9, "bond_A": 1.953, "bader_charge_e": 1.65}, "Zn": {"coordination": 3.9, "bond_A": 2.036, "bader_charge_e": 1.11}, "Hf": {"coordination": 3.9, "bond_A": 2.048, "bader_charge_e": 2.33}, "N": {"coordination": 3.9, "bond_A": 1.996, "bader_charge_e": -1.68}}}, "gap_eV": {"r²SCAN+rVV10": 1.69, "HSE06": 2.51}}, "uniform_reversal": {"by the layered hexagonal structure": {"motion": "Each buckled layer flattens, and buckles the other way.", "barrier_meV_per_formula_unit": {"r²SCAN+rVV10": 191.8, "r²SCAN": 201.1, "PBEsol": 178.4, "LDA": 184.2, "HSE06": 193.2}, "polarisation_uC_per_cm2": {"r²SCAN+rVV10": 115.6, "r²SCAN": 116.0, "PBEsol": 115.8, "LDA": 117.6}, "steepest_slope_as_a_field_there_and_back_MV_per_cm": {"r²SCAN+rVV10": [17.3, 18.3], "r²SCAN": [17.5, 18.5], "PBEsol": [16.1, 16.9], "LDA": [17.0, 18.0]}, "reversed_state's_energy_meV_per_formula_unit": {"r²SCAN+rVV10": -4.2, "r²SCAN": -3.9, "PBEsol": -4.2, "LDA": -4.6}, "r²SCAN+rVV10": {"anions'_mean_travel_against_the_cations_A": 1.191, "effective_charge_of_an_anion_over_that_travel_e": -2.98, "images": {"charge_switched_uC_per_cm2": [0.0, 7.8, 18.7, 33.8, 55.2, 83.3, 116.0, 148.0, 176.8, 198.7, 213.4, 223.6, 231.2], "energy_meV_per_formula_unit": [0.0, 7.3, 30.4, 70.3, 121.8, 170.6, 191.9, 171.8, 122.9, 69.7, 28.5, 3.9, -4.2], "largest_force_left_eV_per_A": 0.08}}, "top": {"r²SCAN+rVV10": {"a_A": 3.445, "c_A": 4.641, "c_over_a": 1.347, "mean_u": 0.5001, "least_and_most_buckling_of_a_column_A": [-0.01, 0.01], "volume_per_cation_site_A3": 23.85, "by_element": {"Ga": {"coordination": 3.8, "bond_A": 1.978, "bader_charge_e": 1.68}, "Zn": {"coordination": 3.8, "bond_A": 2.059, "bader_charge_e": 1.13}, "Hf": {"coordination": 4.4, "bond_A": 2.089, "bader_charge_e": 2.36}, "N": {"coordination": 3.9, "bond_A": 2.026, "bader_charge_e": -1.71}}}, "gap_eV": {"r²SCAN+rVV10": 1.34, "HSE06": 2.15}}}}, "lowest_free_path_found": {"search": "PET-MAD relaxed 10 paths, towards 1 reversed state. The one that was kept, by its r²SCAN+rVV10 top, began as the route by the layered hexagonal structure, taken by single columns. It has 15 high summits in PET-MAD, of which r²SCAN+rVV10 refined 1.", "barrier_meV_per_formula_unit": {"r²SCAN+rVV10": 77.1, "r²SCAN": 72.4, "PBEsol": 71.3, "LDA": 76.0, "HSE06": 68.6}, "r²SCAN+rVV10": {"barrier_eV_per_cell": 3.7, "barrier_over_the_lowest_uniform_one": 0.4, "columns_at_the_top": {"under a fifth of the way": 14, "on their way": 1, "over four fifths of the way": 9}}, "top": {"r²SCAN+rVV10": {"a_A": 3.322, "c_A": 5.232, "c_over_a": 1.575, "mean_u": 0.475, "least_and_most_buckling_of_a_column_A": [-0.65, 0.7], "volume_per_cation_site_A3": 25.01, "by_element": {"Ga": {"coordination": 3.8, "bond_A": 1.948, "bader_charge_e": 1.65}, "Zn": {"coordination": 3.8, "bond_A": 2.03, "bader_charge_e": 1.11}, "Hf": {"coordination": 4.0, "bond_A": 2.049, "bader_charge_e": 2.34}, "N": {"coordination": 3.8, "bond_A": 1.992, "bader_charge_e": -1.69}}}, "gap_eV": {"r²SCAN+rVV10": 1.56, "HSE06": 2.38}}}, "changes": {"from": "GaN, stress-free", "the barrier to uniform reversal by the layered hexagonal structure, in meV per formula unit": {"r²SCAN+rVV10": -298.4, "r²SCAN": -294.3, "PBEsol": -289.7, "LDA": -302.8, "HSE06": -296.5, "methods_agree_on_the_sign": "yes"}, "the barrier on the lowest free path found, in meV per formula unit": {"r²SCAN+rVV10": -49.1, "r²SCAN": -47.6, "PBEsol": -47.2, "LDA": -50.6, "HSE06": -47.8, "methods_agree_on_the_sign": "yes"}, "the polarisation that reverses by the layered hexagonal structure, in μC/cm²": {"r²SCAN+rVV10": -18.6, "r²SCAN": -17.5, "PBEsol": -17.9, "LDA": -19.0, "methods_agree_on_the_sign": "yes"}}, "r²SCAN+rVV10_structure_at_the_top_by_the_layered_hexagonal_structure": {"cell_A": [[10.334, 0.0, 0.0], [0.0, 11.933, 0.0], [0.0, 0.0, 9.283]], "fractional_positions": {"Ga": "0.9980 0.0092 0.9895; 0.1631 0.2452 0.9803; 0.9951 0.0050 0.4535; 0.1625 0.2483 0.4614; 0.0055 0.1695 0.7187; 0.1663 0.4086 0.7257; 0.9998 0.6688 0.2208; 0.9987 0.4972 0.4703; 0.9956 0.6587 0.7196; 0.3304 0.1653 0.2294; 0.4971 0.4107 0.2183; 0.4995 0.2474 0.4845; 0.4966 0.9251 0.2164; 0.4985 0.9406 0.7259; 0.8363 0.2446 0.9629; 0.6716 0.9997 0.4729; 0.8363 0.2442 0.4812; 0.6683 0.1709 0.7222; 0.8341 0.4129 0.7173; 0.6654 0.4936 0.9585; 0.8357 0.9151 0.2136; 0.6671 0.4934 0.4864; 0.8355 0.7512 0.4727; 0.6806 0.6587 0.7257", "Zn": "0.0047 0.1644 0.2233; 0.1711 0.4095 0.2148; 0.1694 0.9263 0.2230; 0.1653 0.9350 0.7188; 0.3254 0.0066 0.9657; 0.3306 0.0082 0.4755; 0.3252 0.1656 0.7112; 0.4989 0.4170 0.7267; 0.3330 0.4956 0.9651; 0.3291 0.6581 0.7248; 0.6699 0.0007 0.9715; 0.8362 0.7539 0.9698", "Hf": "0.0026 0.4967 0.9714; 0.1619 0.7622 0.9567; 0.1593 0.7578 0.4833; 0.4935 0.2503 0.9563; 0.5057 0.7552 0.9509; 0.3324 0.6636 0.2144; 0.3317 0.4899 0.4789; 0.5065 0.7552 0.4910; 0.6665 0.1606 0.2218; 0.8316 0.4117 0.2298; 0.6737 0.6648 0.2173; 0.8372 0.9211 0.7322", "N": "0.9906 0.9987 0.2220; 0.1674 0.2461 0.2268; 0.9967 0.1666 0.4860; 0.1535 0.4148 0.4769; 0.9957 0.0099 0.7210; 0.1627 0.2523 0.7152; 0.9975 0.1702 0.9563; 0.1689 0.4095 0.9629; 0.9985 0.5060 0.2125; 0.1603 0.7457 0.2197; 0.9925 0.6595 0.4715; 0.1523 0.9220 0.4704; 0.9956 0.4957 0.7289; 0.1590 0.7432 0.7192; 0.9978 0.6679 0.9691; 0.1543 0.9268 0.9710; 0.3410 0.0024 0.2299; 0.4987 0.2496 0.2140; 0.3347 0.1813 0.4578; 0.5106 0.4096 0.4622; 0.3360 0.0013 0.7118; 0.5071 0.2487 0.7270; 0.3240 0.1721 0.9838; 0.5038 0.4224 0.9822; 0.3378 0.4956 0.2349; 0.5059 0.7578 0.2192; 0.3344 0.6685 0.4576; 0.5116 0.9198 0.4811; 0.3279 0.4948 0.7074; 0.5134 0.7414 0.7213; 0.3351 0.6714 0.9843; 0.5015 0.9219 0.9615; 0.6682 0.9875 0.2330; 0.8362 0.2452 0.2255; 0.6681 0.1675 0.4643; 0.8344 0.4143 0.4680; 0.6669 0.0113 0.7116; 0.8304 0.2530 0.7191; 0.6732 0.1686 0.9802; 0.8272 0.4097 0.9800; 0.6596 0.4941 0.2256; 0.8425 0.7526 0.2343; 0.6732 0.6595 0.4629; 0.8340 0.9147 0.4783; 0.6755 0.4991 0.7203; 0.8364 0.7415 0.7090; 0.6732 0.6578 0.9802; 0.8380 0.9188 0.9670"}}, "run_times": ["one route's r²SCAN+rVV10 relaxations and elastic bands in our DFT code, with starts and steps from PET-MAD (96 atoms): 1,006 s on 8 vCPUs (AMD EPYC).", "a search for paths with PET-MAD, and its r²SCAN+rVV10 saddles in our DFT code, 2 runs (96 atoms): 3,548 to 5,301 s each on 16 vCPUs (AMD EPYC).", "r²SCAN+rVV10 single points in our DFT code, with a search for lower electronic states and Bader charges (96 atoms): 691 s on 16 vCPUs (AMD EPYC).", "the phases, bands and saddle relaxed again in r²SCAN, in our DFT code, with steps from PET-MAD (96 atoms): 855 s on 8 vCPUs (AMD EPYC).", "r²SCAN single points in our DFT code, with a search for lower electronic states (96 atoms): 348 s on 16 vCPUs (AMD EPYC).", "the phases, bands and saddle relaxed again in PBEsol, in our DFT code, with steps from PET-MAD (96 atoms): 534 s on 8 vCPUs (AMD EPYC).", "PBEsol single points in our DFT code, with a search for lower electronic states (96 atoms): 92 s on 16 vCPUs (AMD EPYC).", "the phases, bands and saddle relaxed again in LDA, in our DFT code, with steps from PET-MAD (96 atoms): 726 s on 8 vCPUs (AMD EPYC).", "LDA single points in our DFT code, with a search for lower electronic states (96 atoms): 199 s on 16 vCPUs (Intel Xeon).", "HSE06 single points in our DFT code, with a search for lower electronic states (96 atoms): 138 s on one H200.", "r²SCAN+rVV10 single points in our DFT code, with a search for lower electronic states and Berry phases (96 atoms): 502 s on 16 vCPUs (Intel Xeon).", "r²SCAN single points in our DFT code, with a search for lower electronic states and Berry phases (96 atoms): 452 s on 16 vCPUs (AMD EPYC).", "PBEsol single points in our DFT code, with a search for lower electronic states and Berry phases (96 atoms): 140 s on 16 vCPUs (AMD EPYC).", "LDA single points in our DFT code, with a search for lower electronic states and Berry phases (96 atoms): 243 s on 16 vCPUs (Intel Xeon)."]}